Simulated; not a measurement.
{"formula": "Sc2Ag3Zn4", "space_group": "P-3m1", "property": "relaxed structure and formation energy", "method": {"name": "r²SCAN", "program": "dft", "known_error": "On alloys and other crystals with few anions or none in our tests, it missed measured formation enthalpies by 0.05 eV per atom and volumes by 1.5% on average. Its competing phases and elements may have used any of our builds. Put on one zero, their energies agreed within 0.13 meV per atom in nine of ten, but about one magnetic run in fifty ended in another state."}, "notes": ["A learned potential took the relaxation's first steps, and DFT finished it. No distortion of lower symmetry was looked for, except any that an order of spins or orbitals brings, so the crystal may be unstable against one.", "The hull is built from a list of measured and predicted phases of these elements, in the same method. Most of those were relaxed by a learned potential and then loosely by DFT, which in a few left the potential's cell as it was.", "In our tests the cohesive energies of 22 transition metals missed by 0.4 eV per atom on average, and a compound carries its elements' errors in proportion.", "The states at the Fermi level are averaged over about 0.1 eV.", "A label such as Ag1 counts that element's sites, in the structure's order.", "The formation energy is relative to hcp Sc (ferromagnetic in r²SCAN, unlike the real metal; the moments lower that metal by about 40 meV per Sc atom), fcc Ag and hcp Zn.", "Our list of phases has no other structure of this formula, so none was compared."], "values": {"formation_energy_eV_per_atom": -0.232, "energy_above_hull_meV_per_atom": 59, "cohesive_energy_eV_per_atom": 2.74, "band_gap_eV": 0.0, "states_at_fermi_level_per_eV_per_atom": 0.34, "unenhanced_sommerfeld_coefficient_mJ_per_K2_per_mol_of_atoms": 0.81, "density_g_per_cm3": 7.49, "volume_Å3_per_atom": 16.64, "magnetic_order": "none", "dimensions_of_bonding": 3, "is_polar": false, "nearest_neighbours_Å": {"Zn–Zn": 2.52, "Ag–Zn": 2.69, "Sc–Zn": 2.75}, "neighbours": {"Sc": "7 Zn (1 at 2.75 and 6 at 2.82 Å) and 7 Ag (1 at 2.96, 3 at 3.09 and 3 at 3.24 Å)", "Ag1": "8 Zn (6 at 2.75 and 2 at 2.94 Å) and 6 Sc at 3.24 Å", "Ag2": "4 Zn (3 at 2.69 and 1 at 2.70 Å), 3 Ag at 2.93 Å and 4 Sc (1 at 2.96 and 3 at 3.09 Å)", "Zn1": "1 Zn at 2.52 Å, 4 Ag (3 at 2.69 and 1 at 2.94 Å) and 3 Sc at 2.82 Å", "Zn2": "4 Ag (1 at 2.70 and 3 at 2.75 Å), 4 Sc (1 at 2.75 and 3 at 2.82 Å) and 3 Zn at 3.12 Å"}, "lowest_mixture_of_other_formulas": [{"formula": "Sc2Ag4Zn3", "space_group": "Fmmm", "share_of_atoms": 0.667, "formation_energy_eV_per_atom": -0.276, "structure_is_by_analogy": true}, {"formula": "ScZn3", "space_group": "Pnma", "share_of_atoms": 0.296, "formation_energy_eV_per_atom": -0.359, "structure_is_by_analogy": true}, {"formula": "Ag", "share_of_atoms": 0.037}], "energy_above_that_mixture_meV_per_atom": 59}, "structure": {"cell": {"a": 4.536, "c": 8.405}, "sites": [["Sc", "2d", "1/3", "2/3", 0.2265], ["Ag", "1a", 0, 0, 0], ["Ag", "2d", "1/3", "2/3", 0.5787], ["Zn", "2c", 0, 0, 0.3499], ["Zn", "2d", "1/3", "2/3", 0.8994]], "relaxed_in": "r²SCAN", "before_relaxation": {"source": "a calculated one from the Alexandria database", "space_group": "P-3m1", "cell": {"a": 4.58, "c": 8.506}, "sites": [["Sc", "2d", "1/3", "2/3", 0.2262], ["Ag", "1a", 0, 0, 0], ["Ag", "2d", "1/3", "2/3", 0.5791], ["Zn", "2c", 0, 0, 0.3485], ["Zn", "2d", "1/3", "2/3", 0.8997]]}}, "notes_on_the_results": {"notes": ["No lower state came from starting with parallel or opposed spins."]}, "run_times": {"relaxation_and_ground_state": ["The learned potential PET-MAD, first guess at the structure, which DFT may not use (9 atoms): 10 s on 4 vCPUs (AMD EPYC).", "r²SCAN single point, 8 runs (9 atoms): from 8 s (75 k-points, spin-polarised) to 18 s (243 k-points, spin-polarised, light settings) on 4 vCPUs (AMD EPYC), summing to 1.7 min.", "r²SCAN single point, 4 runs (18 atoms, 144 k-points, spin-polarised, light settings): 9 to 19 s each on 16 vCPUs (AMD EPYC), summing to 56 s.", "r²SCAN relaxation (9 atoms, 320 k-points, 4 steps): 6 s on 16 vCPUs (Intel Xeon).", "r²SCAN single point with band energies (9 atoms, 375 k-points, bands at 208 k-points): 9 s on 16 vCPUs (AMD EPYC).", "Together these used 26 vCPU-minutes."]}}